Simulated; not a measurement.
{"series": "The ions of ZrCp(NMe2)ₙ, in the gas", "what_changes": "the number of NMe2 ligands, n", "about": "These values are gathered from the members' own records, and the series may have further members that aren't given here. A pair of members is compared in the methods that have both. The methods disagree on it if two put it in opposite orders, each by more than any stated margin, and it's otherwise too close to tell if one is within that margin. Signs are counted likewise. A percentage is null where the mean size is within the margin. Agreement between methods doesn't show that they're right.", "quantities": [{"quantity": "the vertical ionisation energy, in eV", "methods_and_checks": ["Single points in PySCF, in a triple-zeta basis with diffuse functions (quadruple zeta for CCSD(T)), on ωB97X-D3(BJ) structures, with a shared spin–orbit shift and, unless the value is vertical, zero-point energy. A member may never have been made. The check that follows covers only the members that are marked as within it. On 24 measured vertical ionisation energies of transition metals' compounds (d⁰ and d¹⁰ halides and oxides, metallocenes and two carbonyls), ωB97M-V is off by a mean of 0.22 eV (2.3%), which passes the limit of 5% that was set beforehand, as do its trends."], "members": [{"member": "ZrCp", "note": "The doublet of ZrCp lies too close to its quartet to be sure of its spin.", "ωB97M-V": 5.34, "PBE0-D3(BJ)": 5.48, "r²SCAN-D4": 5.49, "B2GP-PLYP-D3(BJ)": 5.32, "CCSD(T)": 5.43}, {"member": "ZrCp(NMe2)", "ωB97M-V": 5.41, "PBE0-D3(BJ)": 5.53, "r²SCAN-D4": 5.63, "B2GP-PLYP-D3(BJ)": 5.49, "CCSD(T)": 5.58}, {"member": "ZrCp(NMe2)2", "ωB97M-V": 5.4, "PBE0-D3(BJ)": 5.37, "r²SCAN-D4": 5.38, "B2GP-PLYP-D3(BJ)": 5.29}, {"member": "ZrCp(NMe2)3", "ωB97M-V": 7.15, "PBE0-D3(BJ)": 6.77, "r²SCAN-D4": 6.54, "B2GP-PLYP-D3(BJ)": 7.07}], "agreement": {"margin": 0.05, "all methods": {"on_each_member's_sign": {"agree": 4, "disagree": 0}, "on_each_pair's_order": {"agree": 3, "disagree": 1, "too_close_to_tell": 2}}, "PBE0-D3(BJ) against ωB97M-V": {"on_each_member's_sign": {"agree": 4, "disagree": 0}, "on_each_pair's_order": {"agree": 3, "disagree": 1, "too_close_to_tell": 2}, "mean_difference": -0.0375, "mean_absolute_difference_as_percent_of_the_mean_size": 2.9, "mean_absolute_difference_in_changes_between_members_as_percent_of_their_mean_size": 31.4}, "r²SCAN-D4 against ωB97M-V": {"on_each_member's_sign": {"agree": 4, "disagree": 0}, "on_each_pair's_order": {"agree": 4, "disagree": 1, "too_close_to_tell": 1}, "mean_difference": -0.065, "mean_absolute_difference_as_percent_of_the_mean_size": 4.3, "mean_absolute_difference_in_changes_between_members_as_percent_of_their_mean_size": 48.9}, "B2GP-PLYP-D3(BJ) against ωB97M-V": {"on_each_member's_sign": {"agree": 4, "disagree": 0}, "on_each_pair's_order": {"agree": 4, "disagree": 0, "too_close_to_tell": 2}, "mean_difference": -0.0325, "mean_absolute_difference_as_percent_of_the_mean_size": 1.2, "mean_absolute_difference_in_changes_between_members_as_percent_of_their_mean_size": 11.6}, "CCSD(T) against ωB97M-V": {"on_each_member's_sign": {"agree": 2, "disagree": 0}, "on_each_pair's_order": {"agree": 1, "disagree": 0}, "mean_difference": 0.13, "mean_absolute_difference_as_percent_of_the_mean_size": 2.4, "mean_absolute_difference_in_changes_between_members_as_percent_of_their_mean_size": 114.3}}}, {"quantity": "the adiabatic ionisation energy, in eV", "methods_and_checks": ["Single points in PySCF, in a triple-zeta basis with diffuse functions (quadruple zeta for CCSD(T)), on ωB97X-D3(BJ) structures, with a shared spin–orbit shift and, unless the value is vertical, zero-point energy. A member may never have been made. Each ion has the lowest form that any start reached. Other isomers weren't searched for, and may lie lower. The check that follows covers only the members that are marked as within it. On 23 measured adiabatic ionisation energies of transition metals' compounds (small oxides, carbonyls, Cp compounds and three monofluorides), ωB97M-V is off by a mean of 0.22 eV (2.9%), which passes the limit of 5% that was set beforehand, as do its trends."], "members": [{"member": "ZrCp", "note": "The doublet of ZrCp lies too close to its quartet to be sure of its spin.", "ωB97M-V": 5.34, "PBE0-D3(BJ)": 5.48, "r²SCAN-D4": 5.5, "B2GP-PLYP-D3(BJ)": 5.32, "CCSD(T)": 5.44}, {"member": "ZrCp(NMe2)", "ωB97M-V": 5.17, "PBE0-D3(BJ)": 5.19, "r²SCAN-D4": 5.22, "B2GP-PLYP-D3(BJ)": 5.16, "CCSD(T)": 5.21}, {"member": "ZrCp(NMe2)2", "ωB97M-V": 5.26, "PBE0-D3(BJ)": 5.21, "r²SCAN-D4": 5.23, "B2GP-PLYP-D3(BJ)": 5.14}, {"member": "ZrCp(NMe2)3", "ωB97M-V": 6.67, "PBE0-D3(BJ)": 6.48, "r²SCAN-D4": 6.37, "B2GP-PLYP-D3(BJ)": 6.62}], "agreement": {"margin": 0.05, "all methods": {"on_each_member's_sign": {"agree": 4, "disagree": 0}, "on_each_pair's_order": {"agree": 5, "disagree": 0, "too_close_to_tell": 1}}, "PBE0-D3(BJ) against ωB97M-V": {"on_each_member's_sign": {"agree": 4, "disagree": 0}, "on_each_pair's_order": {"agree": 5, "disagree": 0, "too_close_to_tell": 1}, "mean_difference": -0.02, "mean_absolute_difference_as_percent_of_the_mean_size": 1.8, "mean_absolute_difference_in_changes_between_members_as_percent_of_their_mean_size": 23.1}, "r²SCAN-D4 against ωB97M-V": {"on_each_member's_sign": {"agree": 4, "disagree": 0}, "on_each_pair's_order": {"agree": 5, "disagree": 0, "too_close_to_tell": 1}, "mean_difference": -0.03, "mean_absolute_difference_as_percent_of_the_mean_size": 2.4, "mean_absolute_difference_in_changes_between_members_as_percent_of_their_mean_size": 31.9}, "B2GP-PLYP-D3(BJ) against ωB97M-V": {"on_each_member's_sign": {"agree": 4, "disagree": 0}, "on_each_pair's_order": {"agree": 5, "disagree": 0, "too_close_to_tell": 1}, "mean_difference": -0.05, "mean_absolute_difference_as_percent_of_the_mean_size": 0.9, "mean_absolute_difference_in_changes_between_members_as_percent_of_their_mean_size": 7.9}, "CCSD(T) against ωB97M-V": {"on_each_member's_sign": {"agree": 2, "disagree": 0}, "on_each_pair's_order": {"agree": 1, "disagree": 0}, "mean_difference": 0.07, "mean_absolute_difference_as_percent_of_the_mean_size": 1.3, "mean_absolute_difference_in_changes_between_members_as_percent_of_their_mean_size": 35.3}}}, {"quantity": "the adiabatic electron affinity, in eV", "methods_and_checks": ["Single points in PySCF, in a triple-zeta basis with diffuse functions (quadruple zeta for CCSD(T)), on ωB97X-D3(BJ) structures, with a shared spin–orbit shift and, unless the value is vertical, zero-point energy. A member may never have been made. Each ion has the lowest form that any start reached. Other isomers weren't searched for, and may lie lower. The check that follows covers only the members that are marked as within it. On 36 measured adiabatic electron affinities of transition metals' compounds (mostly oxides and carbonyls, with only two halides), ωB97M-V is off by a mean of 0.20 eV (9.8%), which passes the limit of 12% that was set beforehand, as do its trends."], "members": [{"member": "ZrCp", "note": "The doublet of ZrCp lies too close to its quartet to be sure of its spin. In ωB97M-V, ZrCp⁻ is a mixture of spins (⟨S²⟩ is 2.20, against 2.00 for a pure triplet), and no energy is corrected for that.", "ωB97M-V": 0.64, "PBE0-D3(BJ)": 0.61, "r²SCAN-D4": 0.65, "B2GP-PLYP-D3(BJ)": 0.67, "CCSD(T)": 0.88}, {"member": "ZrCp(NMe2)", "note": "The methods disagree on the spin of ZrCp(NMe2)⁻: the doublet is lower in ωB97M-V, by up to 0.14 eV. The relaxed ZrCp(NMe2)⁻ is taken as the quartet in every method.", "ωB97M-V": 0.22, "PBE0-D3(BJ)": 0.36, "r²SCAN-D4": 0.42, "B2GP-PLYP-D3(BJ)": 0.21, "CCSD(T)": 0.33}, {"member": "ZrCp(NMe2)2", "note": "In ωB97M-V the anion lies above the neutral and a free electron, so it's at best metastable. ZrCp(NMe2)2⁻ holds its electron so weakly that more diffuse functions might bind it markedly more. The triplet of ZrCp(NMe2)2⁻ lies too close to its singlet to be sure of its spin.", "ωB97M-V": -0.01, "PBE0-D3(BJ)": 0.0, "r²SCAN-D4": 0.04, "B2GP-PLYP-D3(BJ)": 0.12}, {"member": "ZrCp(NMe2)3", "note": "In ωB97M-V the anion lies above the neutral and a free electron, so it's at best metastable.", "ωB97M-V": -0.18, "PBE0-D3(BJ)": -0.15, "r²SCAN-D4": -0.12, "B2GP-PLYP-D3(BJ)": -0.33}], "agreement": {"margin": 0.05, "all methods": {"on_each_member's_sign": {"agree": 3, "disagree": 0, "too_close_to_tell": 1}, "on_each_pair's_order": {"agree": 6, "disagree": 0}}, "PBE0-D3(BJ) against ωB97M-V": {"on_each_member's_sign": {"agree": 3, "disagree": 0, "too_close_to_tell": 1}, "on_each_pair's_order": {"agree": 6, "disagree": 0}, "mean_difference": 0.0375, "mean_absolute_difference_as_percent_of_the_mean_size": 20.0, "mean_absolute_difference_in_changes_between_members_as_percent_of_their_mean_size": 19.7}, "r²SCAN-D4 against ωB97M-V": {"on_each_member's_sign": {"agree": 3, "disagree": 0, "too_close_to_tell": 1}, "on_each_pair's_order": {"agree": 6, "disagree": 0}, "mean_difference": 0.08, "mean_absolute_difference_as_percent_of_the_mean_size": 30.5, "mean_absolute_difference_in_changes_between_members_as_percent_of_their_mean_size": 21.6}, "B2GP-PLYP-D3(BJ) against ωB97M-V": {"on_each_member's_sign": {"agree": 3, "disagree": 0, "too_close_to_tell": 1}, "on_each_pair's_order": {"agree": 6, "disagree": 0}, "mean_difference": 0.0, "mean_absolute_difference_as_percent_of_the_mean_size": 30.5, "mean_absolute_difference_in_changes_between_members_as_percent_of_their_mean_size": 32.7}, "CCSD(T) against ωB97M-V": {"on_each_member's_sign": {"agree": 2, "disagree": 0}, "on_each_pair's_order": {"agree": 1, "disagree": 0}, "mean_difference": 0.175, "mean_absolute_difference_as_percent_of_the_mean_size": 40.7, "mean_absolute_difference_in_changes_between_members_as_percent_of_their_mean_size": 31.0}}}, {"quantity": "the peak of the total cross section for ionisation by electrons, in Å²", "methods_and_checks": ["The binary-encounter-Bethe (BEB) model, on PySCF's Hartree–Fock orbitals with its threshold moved to DFT's ionisation energy, or on G₀W₀'s levels from ωB97X-D3(BJ). Both have core potentials beyond Ne. On 1 measured peak cross section of a transition metal's compound, BEB on Hartree–Fock's levels is off by 0.30 Å² (2.0%), but that is too few to judge."], "members": [{"member": "ZrCp", "note": "The doublet of ZrCp lies too close to its quartet to be sure of its spin.", "BEB on Hartree–Fock's levels": 18.8, "BEB on G₀W₀'s levels": 20.4}, {"member": "ZrCp(NMe2)", "BEB on Hartree–Fock's levels": 24.4, "BEB on G₀W₀'s levels": 28.1}, {"member": "ZrCp(NMe2)2", "BEB on Hartree–Fock's levels": 31.5, "BEB on G₀W₀'s levels": 36.3}, {"member": "ZrCp(NMe2)3", "BEB on Hartree–Fock's levels": 38.4, "BEB on G₀W₀'s levels": 44.6}], "agreement": {"BEB on G₀W₀'s levels against BEB on Hartree–Fock's levels": {"on_each_member's_sign": {"agree": 4, "disagree": 0}, "on_each_pair's_order": {"agree": 6, "disagree": 0}, "mean_difference": 4.08, "mean_absolute_difference_as_percent_of_the_mean_size": 14.4, "mean_absolute_difference_in_changes_between_members_as_percent_of_their_mean_size": 22.6}}}, {"quantity": "the mean static electronic polarisability, in Å³", "methods_and_checks": ["ωB97M-V without its VV10 term, in PySCF, with all electrons in x2c-TZVPPall and diffuse functions. The polarisability is the electronic part alone, from the dipole in small static fields. The check that follows covers only the members that are marked as within it. On 16 measured polarisabilities (of hydrides, halides, three metallocenes and OsO4), ωB97M-V is off by a mean of 0.31 Å³ (3.6%), which passes the limit of 6% that was set beforehand, as do its trends."], "members": [{"member": "ZrCp", "note": "The doublet of ZrCp lies too close to its quartet to be sure of its spin.", "ωB97M-V": 30.4}, {"member": "ZrCp(NMe2)", "ωB97M-V": 23.3}, {"member": "ZrCp(NMe2)2", "ωB97M-V": 25.3}, {"member": "ZrCp(NMe2)3", "ωB97M-V": 29.7}]}]}